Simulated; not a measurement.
{"formula": "AgCuAl2Te4", "space_group": "I-42m", "property": "relaxed structure and formation energy", "method": {"name": "r²SCAN+rVV10", "program": "our DFT code", "known_error": "On compounds with a large volume per atom in our tests, it missed measured formation enthalpies by 0.06 eV per atom and volumes by 1.7% on average. Its competing phases and elements may have used any of our builds. Put on one zero, their energies agreed within 0.13 meV per atom in nine of ten, but about one magnetic run in fifty ended in another state."}, "notes": ["A learned potential took the relaxation's first steps, and DFT finished it. No distortion of lower symmetry was looked for, except any that an order of spins or orbitals brings, so the crystal may be unstable against one.", "The values with spin–orbit coupling rest on a further run, with no atom moved. All the others leave it out. In our tests on six compounds, our DFT code and VASP differed by 0.01 eV per atom on average in the coupling's effect on the formation energy.", "The hull is built from a list of measured and predicted phases of these elements, in the same method. Most of those were relaxed by a learned potential and then loosely by DFT, which in a few left the potential's cell as it was.", "In our tests the cohesive energies of 22 transition metals missed by 0.4 eV per atom on average, and a compound carries its elements' errors in proportion.", "The formation energy is relative to fcc Ag, fcc Cu, fcc Al and trigonal Te.", "Our list of phases has no other structure of this formula, so none was compared.", "r²SCAN+rVV10 puts Cu's and Ag's filled d levels too high, so such a compound's gap is typically 0.6 to 1.1 eV too narrow, and can close.", "With spin–orbit coupling a gap in r²SCAN+rVV10 is usually too narrow, so it needn't be nearer the real one than the gap without."], "structure": {"cell": {"a": 6.072, "c": 12.382}, "sites": [["Ag", "2a", 0, 0, 0], ["Cu", "2b", 0, 0, 0.5], ["Al", "4d", 0, 0.5, 0.25], ["Te", "8i", 0.2368, 0.2368, 0.3747]], "relaxed_in": "r²SCAN+rVV10", "before_relaxation": {"source": "a calculated one from the Alexandria database", "space_group": "I-42m", "cell": {"a": 6.149, "c": 12.571}, "sites": [["Ag", "2a", 0, 0, 0], ["Cu", "2b", 0, 0, 0.5], ["Al", "4d", 0, 0.5, 0.25], ["Te", "8i", 0.237, 0.237, 0.3746]]}}, "values": {"formation_energy_eV_per_atom": -0.376, "energy_above_hull_meV_per_atom": 22, "cohesive_energy_eV_per_atom": 3.48, "band_gap_eV": 1.03, "gap_is_direct": true, "least_direct_gap_eV": 1.03, "density_g_per_cm3": 5.35, "volume_Å3_per_atom": 28.53, "magnetic_order": "none", "formation_energy_with_spin_orbit_eV_per_atom": -0.366, "band_gap_with_spin_orbit_eV": 0.86, "least_direct_gap_with_spin_orbit_eV": 0.86, "dimensions_of_bonding": 3, "is_polar": false, "nearest_neighbours_Å": {"Cu–Te": 2.56, "Al–Te": 2.65, "Ag–Te": 2.74}, "neighbours": {"Ag": "4 Te at 2.74 Å [AgTe₄ tetrahedron]", "Cu": "4 Te at 2.56 Å [CuTe₄ tetrahedron, angles 105 to 112°]", "Al": "4 Te at 2.65 Å [AlTe₄ tetrahedron]", "Te": "1 Cu at 2.56 Å, 2 Al at 2.65 Å and 1 Ag at 2.74 Å"}, "lowest_mixture_of_other_formulas": [{"formula": "AgAlTe2", "space_group": "I-42d", "share_of_atoms": 0.5, "formation_energy_eV_per_atom": -0.398, "structure_is_from": "the Materials Project"}, {"formula": "CuAlTe2", "space_group": "I-42d", "share_of_atoms": 0.5, "formation_energy_eV_per_atom": -0.398, "structure_is_from": "the Materials Project"}], "energy_above_that_mixture_meV_per_atom": 22}, "notes_on_the_results": {"notes": ["Through its 4 Te, Ag shares corners with 4 Cu and 8 Al. Through its 4 Te, Cu shares corners with 4 Ag and 8 Al. Through its 4 Te, Al shares corners with 4 Ag, 4 Cu and 4 Al (Al–Te–Al 108°).", "No moments survive from a start with parallel spins.", "The band gap is direct, at Γ."]}, "run_times": {"relaxation_and_ground_state": ["The learned potential PET-MAD, first guess at the structure, which DFT may not use (8 atoms): 12 s on 4 vCPUs (Intel Xeon).", "Our DFT code, r²SCAN+rVV10 single point, 3 runs (8 atoms): from 8 s (32 k-points) to 16 s (200 k-points) on 4 vCPUs (AMD EPYC), summing to 37 s.", "Our DFT code, r²SCAN+rVV10 relaxation (8 atoms, 36 k-points, 5 steps): 12 s on 4 vCPUs (AMD EPYC).", "Our DFT code, r²SCAN+rVV10 single point with band energies, 2 runs (8 atoms, 36 k-points): 11 s (bands at 14 k-points) and 18 s (bands at 49 k-points) on 4 vCPUs (AMD EPYC).", "Our DFT code, r²SCAN+rVV10+SOC single point with band energies (8 atoms, 32 k-points, bands at 8 k-points): 22 s on 4 vCPUs (AMD EPYC).", "Our DFT code, r²SCAN+rVV10+SOC single point with band energies (8 atoms, 32 k-points, with a search for the band edges over many further k-points): 12 s on 16 vCPUs (AMD EPYC).", "Together these used 11 vCPU-minutes."]}}